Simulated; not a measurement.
{"formula": "Cs6NpO6", "space_group": "R-3", "property": "magnetic ordering temperature, exchange couplings and magnons", "method": {"name": "r²SCAN+U (U = 1 eV on Np) fit to collinear orders' energies, with a classical Monte Carlo", "program": "The DFT code and UppASD 6.0.2", "known_error": "Our tests had too few crystals with such spins to give its error."}, "notes": ["These values belong to the calculated collinear order, which may well not be the real one, and another order would have others.", "The couplings are from the energies of collinear orders, with the relaxed crystal held. 6 runs were made, in cells of up to 26 atoms. The k-meshes have 18 to 27 points.", "The remaining notes are on the crystal's structure and ground state.", "The ground state's moments on neptunium are the spins alone, without the orbital moments that spin–orbit coupling brings. The real moments on neptunium, and their order, may be quite different, or they may vanish.", "With spin–orbit coupling a gap in r²SCAN+U is usually too narrow, so it needn't be nearer the real one than the gap without.", "r²SCAN+U can choose the wrong magnetic order, or give one to a crystal that really has none."], "caution": "Some of these results are doubtful; see the notes after them.", "values": {"curie_temperature_K": null}, "structure": {"cell": {"a": 10.707, "c": 9.81}, "sites": [["Cs", "18f", 0.0484, 0.2457, 0.6719], ["Np", "3a", 0, 0, 0], ["O", "18f", 0.0302, 0.1733, 0.1228]], "relaxed_in": "r²SCAN+U (U = 1 eV on Np)", "starting_structure": "a guess, made by putting other elements into another crystal's structure, and relaxing or resizing it with learned potentials"}, "ground_state": {"method": "r²SCAN+U", "program": "dft", "energy_above_hull_meV_per_atom": 0, "magnetic_order": "ferromagnetic", "kind_of_order_is_decided_in_this_method": false}, "notes_on_the_results": {"notes": ["Because of the f moments of Np, none of the figures below is given as a value.", "They are fitted to E = −Σ J e·e over pairs of unit vectors, so a positive J favours parallel spins. There are 2 couplings, out to 9.0 Å, which take in those of longer bonds. The fit misses the energies by 0.00 meV per spin, where those energies span 0.02 meV per spin. The spins are Np 1.0 μB, by the orders' net moments. Spin–orbit coupling is left out, and the functional describes the f moments of Np badly, so what follows may be far from the truth.", "No coupling reaches 0.01 meV, so its spins are as good as free, and there are no values.", "The remaining notes are on the crystal's structure and ground state.", "The magnetic order is undecided, since the lowest states are too close to rank with confidence."]}, "run_times": {"this_property": ["r²SCAN+U single point, 6 runs (26 atoms, spin-polarised): from 31 s to 1.7 min (both of those: 18 k-points) on 16 vCPUs (Intel Xeon), summing to 4.7 min."]}}